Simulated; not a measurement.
{"what": "The least recoil energy that knocks HfF₃ off a surface, as in sputtering and in the ion step of plasma atomic layer etching", "surface": "bare amorphous HfO₂, then modified (added HF: 3 in the cell, or 2.5 per nm²)", "kick": "It's given to the group HfF₃, led by its Hf, with ligands that it shared with its neighbours, along the outward normal. All its atoms get the same velocity, whereas a real collision usually hits one. Of a recoil of the Hf alone, only 76% would be the motion of the group as a whole, so its threshold could be quite different.", "series": "Other records change the material, its ending, the modifier, its coverage, the kicked atoms or the angle.", "method": "Born–Oppenheimer molecular dynamics in plane-wave PAW DFT, with r²SCAN in VASP, a cutoff of 400 eV and no dipole correction. It has Γ alone, Gaussian smearing of 0.08 eV, whose free energy it follows, and the PAW files F, H, Hf_pv and O.", "search": "The kicked atoms are given one common velocity, and the rest start still, at 0 K. Velocity Verlet moves them on VASP's forces, with no thermostat and a time step that keeps each move under about 0.1 Å. As bonds stretch, the electrons are solved again from spin-polarised starts, and a lower state is taken. A trial near the threshold then goes back to about where that state became the lower. The energy that it still gains is added to the outward motion of the kicked atoms and their ligands. A trial ends once the leading atom has turned back, or has come clear, with whatever it carries, by 2.5 Å more than the covalent radii's sum and at least 4 Å, or by 0.8 Å less once it's over the whole slab and pulled by under 0.2 eV/Å. One that does neither in 1.6 ps or 700 steps, or that nears the slab's next image, counts as not leaving. One that is clear counts as leaving if it has energy to spare. That is its kinetic energy along the normal, less the binding that remains and the numerical drift of the total energy, of which a hot molecule, or one with atoms that weren't kicked, is charged only its rise's share. The binding comes from the slab and the fragment calculated apart, each neutral and as it stands. Kicks are tried until one that takes it off and one that doesn't lie within 6%. That assumes that a stronger kick never does less, which can fail where the atom runs into others or can take them with it. Where that seemed likely, a weaker kick was tried too.", "limits": "This is one site and one direction, and counts only the first flight. What leaves is taken to be neutral, and the electrons stay in their lowest state that was found. Their total spin is free to change, which a real flight may be too quick for, and would then cost more. There are no vibrations, which would spread the threshold, and no spin–orbit coupling, which would lower it for a heavy open-shell atom. It isn't the ion energy at which sputtering begins, since an ion passes on only part of its energy, and that has to be turned outwards.", "check_against_measurements": "Three thresholds in r²SCAN were checked against electron-beam damage. A threshold's largest part is the energy to free an atom, which was checked by 24 elements' cohesive energies, without zero-point or spin–orbit terms. In r²SCAN those are a mean of 0.36 eV (6%) off, and the differences between elements 0.51 eV (25%), of which 94% have the right sign. The three thresholds meet the marks that were set beforehand, and those differences miss theirs, of 20%. Neither check has a surface of this sort, so it's unchecked.", "slab": "Hf₂₈F₃H₉O₅₉, over 119 Å². The slab was cut from a glass that the learned potential PET-MAD-S 1.6 quenched from the melt, and that r²SCAN+rVV10 relaxed to zero stress. Its lower part is held, and carries three split water molecules. That potential placed the water, and annealed the slab, and r²SCAN+rVV10 then chose among several forms. Of the surface before its modification: This is one patch of 1.2 nm² of one glass, whose sites differ from each other and from other patches'. The modified layer is the lowest, in r²SCAN+rVV10 in our DFT code, of those that learned potentials proposed after 5,140 trial structures. A plasma leaves a layer that is less ordered, and often thicker. Its lattice is r²SCAN+rVV10's, from our DFT code. Its free atoms were relaxed in r²SCAN in VASP, to a largest force of 0.04 eV/Å.", "threshold_in_r²SCAN": {"eV": 16.5, "between_eV": [16.05, 16.93], "found": "where the spare energy vanishes, by interpolation", "the_Hf_leaves_just_above_it_as": "HfF₃", "ratio_to_the_frozen_removal_energy": 1.23, "note": "After a kick of 16.05 eV, HfF₃ comes clear, but too slowly along the normal to get away. It then still has 1.3 eV of sideways motion, and wasn't followed further, so it might bounce off, and a kick under this threshold remove it in the end."}, "the_kicked_atoms": {"about": "In r²SCAN, before the kick. Bonds are judged by distance, up to 1.25 times the covalent radii's sum, but none is counted between a compound's cations, and only one for an H on a non-metal. Bader's charges scatter by about 0.1 e between like atoms.", "kicked_mass_Da": 235.5, "depth_of_the_Hf_under_the_highest_atom_Å": 1.88, "bonds_to_the_rest_Å": {"Hf–O": [1.96, 2.0, 2.49], "F–Hf": [2.08, 2.19]}, "bonds_within_the_group_Å": {"Hf–F": [1.92, 2.06, 2.19]}, "Bader_charges_e": {"the_kicked_Hf": 2.67, "the_whole_group": 0.45, "mean_of_the_atoms_that_hold_it": {"Hf": 2.65, "O": -1.3}}, "the_slab's_gap_on_these_k_points_eV": 4.34}, "frozen_removal_energy": {"about": "The energy to take the kicked atoms far away with every atom frozen, theirs and the slab's, as single points on the r²SCAN structure. The slab and the free atoms are each neutral, and each the lowest that a few starting spins led to. The other methods start from r²SCAN's electronic states, and only rVV10 has long-range dispersion. Nothing relaxes, so it's more than a desorption energy.", "eV": {"r²SCAN": 13.39, "r²SCAN+rVV10": 13.78, "PBEsol": 12.94, "RPBE": 11.01, "HSE06": 13.27}, "the_methods": "agree that it costs energy", "spread_eV": 2.77, "spread_%_of_r²SCAN's": 20.7, "moments_in_r²SCAN_μB": {"free HfF₃": 1, "the slab that is left": 1.0}}, "trials_in_r²SCAN": [{"kick_eV": 16.05, "outcome": "HfF₃ comes clear, but would fall back", "after_fs": 364, "steps_calculated": 243, "highest_rise_of_the_group's_centre_Å": 4.11, "kinetic_energy_along_the_normal_eV": 0.01, "binding_that_remains_eV": 0.12, "spare_eV": -0.18, "gained_by_changes_of_spin_state_eV": 0.01, "drift_of_the_total_energy_%_of_the_kick": 2.6}, {"kick_eV": 16.93, "outcome": "HfF₃ leaves", "after_fs": 264, "steps_calculated": 178, "highest_rise_of_the_group's_centre_Å": 4.48, "kinetic_energy_along_the_normal_eV": 0.62, "binding_that_remains_eV": 0.3, "spare_eV": 0.21, "gained_by_changes_of_spin_state_eV": 0.03, "drift_of_the_total_energy_%_of_the_kick": 2.3}, {"kick_eV": 17.86, "outcome": "HfF₃ leaves", "after_fs": 228, "steps_calculated": 166, "highest_rise_of_the_group's_centre_Å": 4.6, "kinetic_energy_along_the_normal_eV": 1.54, "binding_that_remains_eV": 0.17, "spare_eV": 1.25, "gained_by_changes_of_spin_state_eV": 0.04, "drift_of_the_total_energy_%_of_the_kick": 2.2}, {"kick_eV": 19.04, "outcome": "HfF₃ leaves", "after_fs": 198, "steps_calculated": 152, "highest_rise_of_the_group's_centre_Å": 4.59, "kinetic_energy_along_the_normal_eV": 2.67, "binding_that_remains_eV": 0.18, "spare_eV": 2.38, "gained_by_changes_of_spin_state_eV": 0.02, "drift_of_the_total_energy_%_of_the_kick": 1.7}], "the_slowest_flight_that_left": {"about": "In r²SCAN, after the kick of 16.93 eV. The rise, the kinetic energy and the pull are along the normal, for the centre of mass of the kicked atoms with any ligands that hung on them, less any that have broken away. Their moment is that within the PAW spheres, which hold only part of it.", "columns": ["fs", "rise_Å", "kinetic_energy_eV", "the_cell's_potential_energy_eV", "pull_back_eV_per_Å", "moment_μB"], "rows": [[14.8, 0.54, 14.8, 1.8, 6.05, 0.0], [29.8, 1.03, 11.69, 4.04, 6.21, 0.0], [46.3, 1.51, 8.97, 6.49, 5.12, 0.0], [65.8, 2.0, 6.71, 8.45, 4.28, 0.0], [89.8, 2.52, 4.68, 9.54, 3.47, 0.0], [118.3, 3.02, 3.16, 10.77, 2.72, 0.0], [152.8, 3.51, 1.85, 12.66, 2.45, 0.0], [200.8, 4.0, 0.9, 12.29, 1.2, 0.2]], "hardest_pull_eV_per_Å": 6.42, "at_a_rise_of_Å": 0.74, "as_HfF₃_comes_clear": {"angle_from_the_normal_deg": 51, "kinetic_energy_of_its_sideways_motion_eV": 0.93, "kinetic_energy_of_its_rotation_and_vibration_eV": 1.06, "kinetic_energy_of_the_slab_eV": 2.55, "largest_move_of_an_atom_of_the_slab_Å": 3.38}}, "tests_of_the_method": {"The frozen removal energy in r²SCAN on a shifted 2×2 mesh": {"eV": 13.38, "difference_eV": -0.01, "difference_%": -0.1}}, "structure": {"about": "In Å, with atoms counted from 0.", "cell": [[11.045, 0.0, 0.0], [-0.301, 10.819, 0.0], [0.0, 0.0, 26.7]], "symbols": ["O", "O", "O", "Hf", "Hf", "O", "O", "O", "Hf", "O", "Hf", "Hf", "O", "O", "O", "O", "O", "Hf", "O", "Hf", "Hf", "O", "O", "O", "O", "O", "O", "Hf", "O", "O", "Hf", "O", "Hf", "Hf", "O", "Hf", "O", "O", "O", "Hf", "O", "H", "H", "O", "H", "H", "O", "H", "H", "O", "Hf", "O", "O", "O", "O", "O", "Hf", "Hf", "O", "O", "Hf", "O", "O", "Hf", "O", "O", "O", "O", "Hf", "O", "Hf", "O", "Hf", "O", "O", "O", "O", "Hf", "O", "Hf", "O", "Hf", "Hf", "O", "O", "O", "O", "Hf", "O", "O", "O", "O", "Hf", "F", "H", "F", "H", "F", "H"], "positions": [[4.261, 1.958, 4.916], [9.528, 8.735, 4.066], [10.165, 4.413, 4.75], [1.026, 4.792, 4.981], [-0.088, 9.996, 4.558], [4.146, 7.474, 2.655], [6.901, 8.256, 4.61], [1.971, 3.436, 3.627], [3.057, 7.979, 4.209], [5.046, 4.194, 6.951], [2.333, 1.742, 4.914], [5.618, 2.347, 6.356], [9.872, 0.572, 5.287], [7.57, 2.533, 5.751], [1.544, 9.102, 3.87], [0.983, 5.385, 6.872], [2.018, 6.307, 4.3], [8.725, 8.243, 5.782], [9.403, 6.454, 6.39], [8.717, 4.309, 6.109], [5.617, 9.168, 6.042], [10.53, 9.066, 6.431], [4.279, 2.08, 8.061], [5.564, 0.263, 6.567], [1.72, 0.124, 5.932], [3.958, 7.954, 6.117], [6.887, 7.56, 6.973], [8.797, 1.012, 6.78], [7.66, 9.826, 6.836], [9.74, 2.813, 7.216], [-0.152, 6.857, 7.828], [7.726, 4.499, 7.956], [0.732, 10.249, 7.7], [0.517, 3.438, 7.92], [1.548, 3.061, 6.13], [6.206, 5.764, 7.69], [1.466, 8.172, 7.661], [6.846, 1.814, 8.203], [5.192, 9.052, 8.168], [3.387, 7.977, 8.179], [6.962, 5.309, 5.578], [6.879, 6.044, 4.958], [6.892, 8.544, 3.691], [1.034, 0.885, 3.479], [0.503, 1.544, 3.021], [2.618, 3.776, 3.006], [4.565, 9.685, 4.312], [4.377, 10.627, 4.22], [3.936, 6.808, 2.0], [4.184, 6.148, 8.342], [4.058, 3.965, 8.826], [9.397, 8.097, 8.844], [9.947, 0.192, 8.263], [10.312, 5.051, 8.626], [5.811, 4.366, 9.623], [2.766, 10.192, 8.573], [5.169, 0.329, 8.647], [7.378, 8.695, 8.744], [0.969, 1.494, 8.363], [3.833, 2.738, 10.582], [7.417, 3.166, 9.592], [-0.042, 3.149, 10.24], [0.423, 6.85, 9.935], [4.451, 5.102, 12.797], [6.771, 6.863, 9.402], [0.418, 9.905, 9.733], [4.439, 0.105, 10.542], [6.71, 10.445, 9.491], [10.743, 1.061, 9.997], [8.326, 4.713, 10.787], [10.314, 5.136, 10.609], [8.823, 1.763, 10.335], [2.238, 10.105, 10.744], [2.064, 4.032, 9.144], [6.435, 1.849, 10.897], [7.824, 8.66, 10.932], [3.004, 8.111, 10.239], [10.143, 8.597, 10.782], [6.047, 6.184, 12.475], [7.481, 6.568, 11.217], [3.058, 3.042, 12.917], [7.507, 11.022, 11.158], [4.727, 1.57, 11.911], [1.524, 1.208, 11.073], [9.526, 10.492, 11.35], [6.418, 0.221, 12.744], [0.877, 5.01, 11.831], [1.927, 3.301, 11.074], [9.5, 6.816, 11.627], [3.322, 5.227, 11.158], [3.09, 10.821, 12.674], [0.979, 8.609, 11.852], [1.948, 6.836, 11.374], [5.56, 3.372, 12.827], [2.738, 3.025, 13.829], [4.078, 4.939, 14.676], [6.172, -0.546, 13.277], [3.124, 6.814, 13.085], [2.458, 10.925, 13.397]], "held_atoms": [0, 1, 2, 3, 4, 5, 6, 7, 8, 9, 10, 11, 12, 13, 14, 15, 16, 17, 18, 19, 20, 21, 22, 23, 24, 25, 26, 27, 28, 29, 30, 31, 32, 33, 34, 35, 36, 37, 38, 39, 40, 41, 42, 43, 44, 45, 46, 47, 48], "kicked_atoms": [63, 95, 93, 97], "direction_of_the_kick": [0, 0, 1], "moves_of_over_0.2_Å_by_the_end_of_the_trial_at_16.93_eV": {"O 54": [-0.12, -0.16, 0.04], "Hf 57": [-0.21, -0.19, 0.19], "Hf 63": [0.99, 0.68, 4.56], "O 64": [-0.15, -0.14, 0.11], "Hf 68": [-0.15, -0.15, -0.03], "O 69": [0.17, -0.12, 0.03], "O 78": [0.92, -0.18, 0.63], "Hf 79": [0.2, -0.18, 0.26], "O 80": [0.02, -0.46, -0.09], "Hf 82": [-0.15, -0.16, -0.06], "O 83": [-0.21, -0.16, 0.03], "O 85": [-0.2, -0.07, 0.08], "O 86": [0.39, -0.06, -0.06], "Hf 87": [-0.12, -0.27, -0.06], "O 88": [0.15, -0.07, 0.18], "O 89": [-0.94, 2.25, 2.34], "O 90": [-0.1, -0.36, -0.17], "O 91": [-0.31, 0.13, 0.04], "Hf 92": [-0.21, 0.23, 0.34], "F 93": [0.59, 0.73, 5.07], "H 94": [-0.07, -0.62, -0.14], "F 95": [2.86, 1.7, 1.94], "H 96": [-0.24, -0.14, -0.06], "F 97": [1.97, 0.15, 5.68], "H 98": [-0.14, -0.47, -0.19]}}, "run_times": ["r²SCAN relaxation in VASP (99 atoms): 1,266 s on 16 vCPUs (AMD EPYC).", "single point in VASP (r²SCAN), 8 runs (95 to 99 atoms): 191 to 2,908 s each on 16 vCPUs (AMD EPYC, Intel Xeon).", "single points of a free atom or molecule in VASP, in several spin states (r²SCAN), 5 runs (4 atoms): 201 to 495 s each on 16 vCPUs (AMD EPYC).", "a leg of a r²SCAN trajectory in VASP, 32 runs (99 atoms): 2,063 to 12,933 s each on 16 vCPUs (AMD EPYC, Intel Xeon).", "single points in VASP (r²SCAN, r²SCAN+rVV10, PBEsol, RPBE), 2 runs (95 to 99 atoms): 326 to 551 s each on 16 vCPUs (AMD EPYC).", "single points of a free atom or molecule in VASP, in several spin states (r²SCAN, r²SCAN+rVV10, PBEsol, RPBE) (4 atoms): 403 s on 16 vCPUs (Intel Xeon).", "r²SCAN single point in VASP, with Bader's charges by critic2 (99 atoms): 269 s on 16 vCPUs (AMD EPYC).", "single points in VASP (r²SCAN, HSE06), 2 runs (95 to 99 atoms): 1,066 to 2,059 s each on 16 vCPUs (AMD EPYC, Intel Xeon).", "single points of a free atom or molecule in VASP, in several spin states (r²SCAN, HSE06) (4 atoms): 277 s on 16 vCPUs (AMD EPYC)."]}